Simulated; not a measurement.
{"formula": "La8AuGa2", "space_group": "C2/m", "property": "Bader charges", "method": {"name": "r²SCAN, with Bader's analysis of the density", "program": "our DFT code", "known_error": "In our tests on over 100 crystals, our DFT code's and VASP's mean charges of an element differed by 0.01 e in the median, and by about 0.3 e at most, in perchlorates, where our DFT code's match a calculation with all the electrons."}, "notes": ["Sites are numbered by element in the order of the structure's list, and are given only where an element's atoms differ by 0.05 e or more.", "A Bader charge is not an oxidation state: in a salt it's usually smaller, and in an alloy it also counts how the atoms share the space.", "Our own script averages the atoms' charges, and gives any maximum of the density on a bond between two like atoms of a non-metal or metalloid to those atoms.", "Electrons between the atoms, as in an electride, count as an atom's unless the density has a maximum there.", "The values leave out spin–orbit coupling."], "values": {"mean_charges_e": {"La": 0.7, "Au": -2.05, "Ga": -1.78}, "charges_of_unlike_sites_e": {"La1": 0.57, "La2": 0.77, "La3": 0.73, "La4": 0.74}, "mean_basin_volumes_Å3": {"La": 30.1, "Au": 36.0, "Ga": 33.7}}, "structure": {"cell": {"a": 19.522, "b": 5.223, "c": 6.954, "beta": 103.9}, "sites": [["La", "4i", 0.0921, 0, 0.4608], ["La", "4i", 0.1609, 0, 0.9724], ["La", "4i", 0.2901, 0, 0.7013], ["La", "4i", 0.4802, 0, 0.2199], ["Au", "2a", 0, 0, 0], ["Ga", "4i", 0.3182, 0, 0.2683]], "relaxed_in": "r²SCAN", "starting_structure": "a calculated one from the Alexandria database"}, "ground_state": {"method": "r²SCAN", "program": "our DFT code", "energy_above_hull_meV_per_atom": 35, "magnetic_order": "none"}, "run_times": {"this_property": ["Our DFT code, r²SCAN single point with Bader charges (11 atoms, 280 k-points): 20 s on 16 vCPUs (AMD EPYC)."]}}